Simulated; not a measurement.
{"formula": "SrFeTa2N4", "space_group": "Cmcm", "property": "band gap", "method": {"name": "HSE06, without phonons or spin–orbit coupling", "program": "dft", "known_error": "In our tests HSE06 left no gap in two magnets that are measured to have one of about 1 eV or more."}, "notes": ["The calculation keeps the crystal's symmetry, so it could miss a gap that needs orbitals or charges to order, or atoms to pair.", "The remaining notes are on the crystal's structure and ground state.", "r²SCAN can give a metal moments that are too large, or that the real one lacks, and can choose the wrong order.", "r²SCAN puts the magnetic metals Cr, Fe and Co too low in energy beside many of their compounds, so this crystal's energy above the hull may be too high."], "caution": "The crystal's structure or ground state is in some doubt; see the notes after the results.", "structure": {"cell": {"a": 3.159, "b": 10.895, "c": 10.858}, "sites": [["Sr", "4c", 0, 0.1065, 0.25], ["Fe", "4c", 0, 0.8388, 0.25], ["Ta", "8f", 0, 0.3693, 0.0528], ["N", "4a", 0, 0, 0], ["N", "4c", 0, 0.4336, 0.25], ["N", "8f", 0, 0.2667, 0.6052]], "relaxed_in": "r²SCAN", "starting_structure": "a calculated one from the Alexandria database"}, "values": {"band_gap_eV": 0.0}, "ground_state": {"method": "r²SCAN", "program": "dft", "energy_above_hull_meV_per_atom": 132, "band_gap_eV": 0.0, "band_gap_with_spin_orbit_eV": 0.0, "magnetic_order": "antiferromagnetic"}, "notes_on_the_results": {"notes": ["The valence and conduction bands overlap, by at least 0.28 eV.", "The remaining notes are on the crystal's structure and ground state.", "In its magnetic order, a distortion strains the crystal by up to 0.2% and shifts atoms by up to 0.02 Å, which is averaged out in the structure that is given.", "The ground state's bands, in r²SCAN, touch or overlap only slightly, and that functional can close a real gap."]}, "run_times": {"this_property": ["HSE06 single point with band energies, 2 runs (32 atoms, 40 k-points, bands at 7 k-points, spin-polarised): 89 to 90 s each on 32 vCPUs.", "PBEsol+U single point, 2 runs (32 atoms, 8 k-points, spin-polarised): 15 to 22 s each on 4 vCPUs (Intel Xeon).", "PBEsol+U search for the lowest filling of the orbitals (32 atoms, 8 k-points, spin-polarised, light settings): 9.2 min on 4 vCPUs (Intel Xeon).", "Together these used 2.2 vCPU-hours."]}}